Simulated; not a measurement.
{"formula": "Tl3AsS4", "space_group": "Pnma", "property": "the gap in a hybrid that is tuned to an exact condition in this crystal", "method": {"name": "an optimally tuned hybrid, starting from the crystal as relaxed in r²SCAN+rVV10", "program": "Our DFT code; Quantum ESPRESSO 7.5 and the patched development version 8.0dev_s227 for the tuning; Wannier90 4.0.3", "run_in": "an optimally tuned hybrid with spin–orbit coupling", "in_general": "It is a PBE-based variant of Wing et al.'s hybrid (arXiv:2012.03278). Exact exchange has a share 1/ε∞ at long range. At short range it is tuned until removing an electron from a valence Wannier function costs its level's depth. Elements beyond Ni bring spin–orbit coupling. On 16 simple solids' measured cells, ours missed measured gaps by 0.13 eV on average, 0.4 at worst, allowing for omitted zero-point motion. Quantum ESPRESSO gives the energies, Wannier90 the function, pydefect the images' term and our DFT code the bands. Our own scripts find the share and the function's level and spread, and take spin–orbit coupling and off-mesh edges from a simpler hybrid.", "caveats": ["With r²SCAN's permittivity in place of a hybrid's, this version's gaps lay 0.1 eV under the published method's on average in 16 solids, and 0.3 eV under at most."]}, "notes": ["The crystal as relaxed in r²SCAN+rVV10 was calculated, with no atom moved, in a hybrid based on PBE whose share of exact exchange changes smoothly with the distance between electrons, from one value to another, and is half-way at 1.3 Å. That distance, set by a range parameter of 0.2 per bohr, is held fixed. Quantum ESPRESSO and Wannier90 tuned the share, and our DFT code gave the bands.", "The share at short range was tuned on a Wannier function of the topmost isolated valence bands (8 per formula unit), the one whose mean level was highest in a first trial. Its centre is at S, and its spread is 5.94 Å².", "None of the solids behind this hybrid's stated error has an element beyond Ba, so its error here may be larger."], "values": {"band_gap_by_the_optimally_tuned_hybrid_in_eV": 2.31, "excess_of_the_least_direct_gap_over_the_band_gap_by_the_optimally_tuned_hybrid_in_eV": 0.05, "tuned_share_of_exact_exchange_at_short_range_in_%": 24, "spread_of_the_Wannier_function_that_it's_tuned_on_in_Å²": 5.94}, "structure": {"cell": {"a": 8.889, "b": 10.781, "c": 9.083}, "sites": [["Tl", "4c", 0.1121, 0.25, 0.1098], ["Tl", "8d", 0.0633, 0.5485, 0.3045], ["As", "4c", 0.2187, 0.25, 0.5271], ["S", "4c", 0.1936, 0.25, 0.7674], ["S", "4c", 0.494, 0.25, 0.0674], ["S", "8d", 0.1565, 0.5854, 0.9644]], "relaxed_in": "r²SCAN+rVV10", "starting_structure": "a measured one from the Crystallography Open Database"}, "notes_on_the_results": {"notes": ["At long range the share is 14.4%, the inverse of the electronic permittivity, which by perturbation theory in r²SCAN is 6.96, the mean of the principal values 6.76, 7.05 and 7.07.", "In exact theory, taking an electron out of the highest filled level costs just that level's depth. A solid's bands are too spread out to show whether a hybrid obeys this, so it is asked of the function. In a cell of 64 atoms, with 0.25 eV added for the hole's periodic images, taking the electron out cost 0.04 eV more than the depth at a share of 22%, and 0.04 eV less than the depth at a share of 26%. A straight line through those gives the tuned share, 24.0%. An error of a tenth in the images' term would move that by 1.3 points.", "Band gap in the tuned hybrid, with spin–orbit coupling: 2.31 eV, indirect, from the zone-boundary point k = (0, 0, 0.5) to a point near k = (0.21, 0, 0). The least direct gap is 2.36 eV, at a point near k = (0, 0, 0.22). Without the coupling the band gap is 2.41 eV. The change that the coupling makes was found on a coarser k-mesh. Here k is in the reciprocal axes of the conventional cell."]}, "run_times": {"this_calculation": ["Our DFT code, r²SCAN DFPT permittivity and Born charges with their ground state (32 atoms, 3×3×3 k-mesh, further k-points of its own for the field's response): 83 s on 16 vCPUs (AMD EPYC).", "pydefect, image-charge correction: 2 s on 4 vCPUs (Intel Xeon).", "Our DFT code, PBE-based global hybrid single point with band energies, 2 runs (32 atoms): 2.5 min (4 k-points, bands at 6 k-points) and 17 min (12 k-points, bands at 8 k-points) on 32 vCPUs.", "Our DFT code, range-separated hybrid single point, 2 runs (32 atoms): 54 s (4 k-points) and 1.9 min (12 k-points) on 32 vCPUs (AMD EPYC).", "Our DFT code, r²SCAN+SOC single point with band energies (32 atoms, 8 k-points, with a search for the band edges over many further k-points): 37 s on 16 vCPUs (AMD EPYC).", "Our DFT code, PBE-based global hybrid+SOC single point with band energies (32 atoms, 4 k-points, bands at 4 k-points): 72 min on 16 vCPUs (AMD EPYC)."]}}